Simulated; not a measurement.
{"formula": "Eu2Zn(BO3)2", "space_group": "C2/m", "property": "effective masses", "method": {"name": "r²SCAN without spin–orbit coupling or phonons, as the bare bands' conductivity masses, averaged over each edge's carriers at 300 K", "program": "The DFT code and BoltzTraP2 26.3.1", "known_error": "We have no test on magnets or on bands as narrow as its holes', whose masses depend strongly on the functional, and whose real carriers often hop as small polarons."}, "notes": ["A carrier's mass is the harmonic mean over directions.", "The distance to the next band is the least at one k-point, among the states within 0.1 eV of the edge.", "A density-of-states mass is that of one band with both spins which would hold as many carriers.", "Spin–orbit coupling on its heavy atoms can change the masses markedly.", "The moments are held in their order, which a real crystal may have lost at 300 K. Another order, even of nearly the same energy, can halve or double a heavy mass.", "Values are capped at 50 mₑ. A heavier mass is only rough, and the interpolation's noise can make it far too light.", "r²SCAN puts europium's filled 4f states too high, so the holes here may be theirs where a real crystal's aren't.", "Coordinates of k are in the reciprocal axes of the conventional cell.", "The remaining notes are on the crystal's structure and ground state.", "r²SCAN can make the volume of a compound of divalent Eu 5% too small.", "r²SCAN puts europium's filled 4f states too high, so the real gap may be much wider than r²SCAN's.", "r²SCAN can choose the wrong magnetic order, or give one to a crystal that really has none."], "caution": "Some of these results are doubtful; see the notes after them.", "structure": {"cell": {"a": 9.147, "b": 5.111, "c": 6.065, "beta": 118.06}, "sites": [["Eu", "4i", 0.2064, 0, 0.6834], ["Zn", "2a", 0, 0, 0], ["B", "4i", 0.4433, 0, 0.2348], ["O", "4i", 0.2772, 0, 0.1607], ["O", "8j", 0.0308, 0.2675, 0.2734]], "relaxed_in": "r²SCAN", "starting_structure": "a calculated one from the Open Quantum Materials Database"}, "values": {"electron_mass_mₑ": 0.55, "electron_masses_by_direction_mₑ": {"along b": 0.48, "at 7° from the normal to the ab plane": 0.5, "at 7° from a": 0.71}, "electron_density_of_states_mass_mₑ": 0.34, "effective_density_of_conduction_states_at_300_K_per_cm3": 4.9e+18, "conduction_bottom_at": "Γ", "distance_to_the_next_conduction_band_of_its_spin_eV": 0.11, "distance_to_the_conduction_bottom_of_the_other_spin_eV": 0.11, "hole_mass_mₑ": 13, "hole_masses_by_direction_mₑ": {"along a": 6.5, "along b": 13, "normal to the ab plane": "over 50"}, "hole_density_of_states_mass_mₑ": 12, "effective_density_of_valence_states_at_300_K_per_cm3": 1.1e+21, "valence_top_at": "zone-boundary point k = (0, 0, 0.5)", "distance_to_the_next_valence_band_of_its_spin_eV": 0.0, "distance_to_the_valence_top_of_the_other_spin_eV": "over 3"}, "ground_state": {"method": "r²SCAN", "program": "dft", "energy_above_hull_meV_per_atom": 73, "magnetic_order": "ferromagnetic"}, "notes_on_the_results": {"notes": ["The valence band comes within 0.02 eV of its top at Γ too.", "Holes, whose edge lies at the zone-boundary point k = (0, 0, 0.5): 6.54 mₑ along a, 12.6 along b and 1200 normal to the ab plane, with a harmonic mean of 12.9. Their band comes within 0.02 eV of that edge at Γ, where the gap counts as direct. Their density-of-states mass, that of one band with both spins which would hold as many carriers as all their valleys do, is 12.3 mₑ. At the edge's own wavevector, the next band of its spin lies 0.01 eV lower. Among the states within 0.1 eV of the edge, that vertical distance falls to zero. The other spin's edge lies about 4.21 eV lower.", "The gap of these bands, 0.42 eV, is well under HSE06's, 2.43, so their edges may be other states than the real ones, or have other shapes.", "The remaining notes are on the crystal's structure and ground state.", "Going by its formulas, the lowest mixture of competing phases holds more trivalent Eu than the crystal does. r²SCAN binds that ion too weakly, and so puts the crystal too low against that mixture."]}, "run_times": {"this_property": ["r²SCAN single point with band energies, 6 runs (11 atoms, 360 k-points, spin-polarised): from 7 s (bands at 1 k-point) to 33 s (bands at 161 k-points) on 16 vCPUs, summing to 1.9 min.", "BoltzTraP2, band interpolation and Boltzmann transport (11 atoms, 17 bands, 424 irreducible k-points): 15 s on 4 vCPUs (AMD EPYC).", "Together these used 31 vCPU-minutes."]}}